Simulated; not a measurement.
{"step": "Si–H + H in a bond of the channel → bare Si + H₂, in a cell of charge +1", "site": "a dangling bond on Si, backed by three Si", "place": "0.7 Å into the Si from interface 2, the lower (001) face of Si under HfO₂", "stack": "HfO₂ on Si(001)", "series": ["H that takes the H off one passivated site (at H124, a dangling bond on Si, backed by three Si) in a stack of HfO₂ on Si(001), by that H", "the step X–H + H in a bond of the channel → bare X + H₂, in a cell of charge +1 (X is the site's own atom), at the dangling bonds in a stack of HfO₂ on Si(001)"], "model": "The clean cell has 237 atoms and is 10.9 × 10.9 Å in the plane. It repeats 17 Å of Si and 14 Å of amorphous HfO₂, with no vacuum. The cell is a periodic stack of 17 Å of Si(001), at its own r²SCAN lattice in the plane, and 14 Å of amorphous HfO₂, of about 10.0 g/cm³. The channel's two faces have 24 Si–O and 4 Si–H bonds, and 2 Si–Si between their own atoms. The film has just enough oxygen to close every shell. The learned potentials NEP89 and PET-MAD melted the film and cooled it over about 160 ps, with restraints that kept the faces' chosen bonds, the layers and a small dipole, and kept it from crystallising. It was chosen from several such quenches for a clean gap and a weak field in the channel, in r²SCAN. r²SCAN made and undid 24 defects in it, to let it settle, and relaxed its atoms and its period. A real interface has many local structures, and this is only one model.", "method": "Plane-wave PAW DFT in our DFT code, with waves that fade out about a cutoff of 510 eV and end at 561, the one k-point (¼, ¼, ¼) and 0.01 eV of Gaussian smearing. A model of springs sketched routes for this step, with its possible partners and the sides from which they meet. A learned potential followed those, and proposed 4 routes. The meta-GGA r²SCAN took a single point at each one's top, and relaxed the ends of the lowest 2, with all atoms free in a fixed lattice. It ran a climbing-image nudged elastic band of five inner images on 1 of them. The screened hybrid HSE06 then relaxed that route's ends and band again. The values in the double range-separated hybrid HISS are single points on HSE06's structures. A charge's periodic images are removed by this study's own solution of Komsa and Pasquarello's model for layered dielectrics. A band edge is the bulk's in the same functional, lined up by the potential in its layer. Every functional's start, top and end were solved with a search for lower electronic states. This is one step at one site of one model, and another mechanism can be lower. The energies have no vibrations, tunnelling or temperature.", "known_errors": "Against 10 measured activation energies of H₂'s reaction with dangling bonds and of the H's loss, with zero-point terms, HSE06 was 0.35 eV off on average (16% of their size). That missed our marks, but beat predicting no change between like cases. The others' mean misses were: HISS 0.36 eV (17%), r²SCAN 0.39 eV (18%). At the Si and Ge of a channel, its barriers counted from H₂ in the gas were on average 0.33 eV too low (21%), and its energies to free an H atom 0.48 eV too high (18%). Some of the measured barriers count from H₂ dissolved in the oxide, which could move that first error by 0.1 eV (6%) either way. Those are all in Si, SiGe, SiC or SiO₂, and no other material's, passivant's or step's energy was checked. This stack's HSE06 barrier for holes from Si into amorphous HfO₂, as a mean over its interfaces, is 0.20 eV (8%) under the median of 6 laboratories' measurements, which span 0.6 eV. This stack's HSE06 barrier for electrons from the valence edge of Si into amorphous HfO₂, as a mean over its interfaces, is 0.07 eV (2%) under one laboratory's measurement. In 162 cases drawn at random, a wider search from another seed found a top over 0.1 eV lower in r²SCAN for 11, by up to 1.05 eV (65% of its barrier). In 124 cases, VASP's r²SCAN barrier on the same structures differed by 0.01 eV on average (0.9%). A site alone was relaxed once from the clean stack's structure, with no search for lower forms. ", "notes": ["The two paths differ in whether Hf169–H238 changes, so some of the functionals' spread may come from that."], "conventions": "The reaction energy is the end's less the start's. Each is this route's own local minimum, with the reactants or the products side by side, and their lowest form can lie well under it. Atoms keep their numbers in the clean stack, but for added ones and the site's own H, which follow those, and z runs across the layers. Each near atom is given in one periodic image, so a bond may cross the cell's edge. An IAO charge is an atom's charge in our DFT code's intrinsic atomic orbitals. This thin cell's gap is wider than the bulk's, so it can hold a carrier on atoms that it would leave in a thick layer.", "bonds_in_HSE06": {"broken": ["Si6–H238", "Si6–H239", "Si14–H239"], "formed": ["Si6–Si14", "H238–H239"]}, "barrier_eV": {"HSE06": 0.91, "HISS": 1.05, "r²SCAN": 0.92}, "reverse_barrier_eV": {"HSE06": 0.43, "HISS": 0.48, "r²SCAN": 0.44}, "reaction_energy_eV": {"HSE06": 0.48, "HISS": 0.57, "r²SCAN": 0.47}, "eV over the neutral dangling bond alone, H₂ in the gas and a hole at the valence edge of Si": {"start": {"HSE06": -0.41, "HISS": -0.69, "r²SCAN": -0.13}, "top": {"HSE06": 0.5, "HISS": 0.36, "r²SCAN": 0.79}, "end": {"HSE06": 0.07, "HISS": -0.12, "r²SCAN": 0.34}}, "agreement_of_the_functionals": {"spread_of_the_barrier": "0.14 eV, or 15% of HSE06's barrier", "all_give_the_reaction_energy_one_sign": true}, "paths": {"HSE06": {"distance_along_it_angstrom": [0.0, 1.05, 2.19, 3.19, 4.27, 5.39, 6.6], "uncorrected_energy_eV": [0.0, 0.91, 0.59, 0.5, 0.52, 0.51, 0.49], "lengths_angstrom": {"Si3–H239": [2.79, 2.82, 3.38, 4.02, 3.64, 4.13, 4.39], "Si6–Si14": [2.85, 2.41, 2.29, 2.27, 2.27, 2.27, 2.27], "Si6–H238": [1.52, 1.63, 2.15, 2.71, 3.26, 2.79, 2.7], "Si6–H239": [1.62, 1.63, 2.18, 2.69, 2.84, 3.04, 2.49], "Si14–H239": [1.65, 2.08, 3.1, 3.73, 3.51, 3.81, 3.76], "H238–H239": [2.19, 1.04, 0.76, 0.76, 0.75, 0.75, 0.76]}}, "r²SCAN": {"distance_along_it_angstrom": [0.0, 1.12, 2.01, 2.99, 3.75, 4.63, 5.34], "uncorrected_energy_eV": [0.0, 0.91, 0.67, 0.53, 0.48, 0.51, 0.48], "lengths_angstrom": {"Si3–H239": [2.81, 2.83, 3.16, 3.5, 3.68, 3.44, 3.98], "Si6–Si14": [2.91, 2.41, 2.3, 2.28, 2.28, 2.28, 2.28], "Si6–H238": [1.53, 1.64, 2.27, 2.99, 3.31, 3.25, 2.88], "Si6–H239": [1.62, 1.64, 2.12, 2.47, 2.86, 3.09, 3.32], "Si14–H239": [1.66, 2.11, 2.86, 3.25, 3.58, 3.42, 3.88], "Hf169–H238": [2.45, 3.21, 3.0, 3.12, 3.56, 3.32, 3.47], "H238–H239": [2.24, 1.03, 0.76, 0.75, 0.75, 0.75, 0.75]}}}, "hydrogen's_vibrations_in_r²SCAN": {"moving_atoms_with_all_others_held": ["H238", "H239"], "harmonic_modes_per_cm": {"start": [441, 596, 654, 1104, 1641, 1950], "top": ["871i", 403, 635, 802, 1681, 1733], "end": [134, 163, 243, 307, 416, 4290]}, "zero_point_energy_to_add_eV": {"barrier": {"H": -0.07, "D": -0.05}, "reverse_barrier": {"H": -0.019, "D": -0.013}, "reaction_energy": {"H": -0.052, "D": -0.037}}}, "rates": {"about": "Estimates as (kT/h) exp(−barrier/kT), with any zero-point term above, and with no entropy or tunnelling. They are for atoms that already lie as at that end, so the supply of a reactant isn't in them. A barrier under 0.15 eV has none, nor has a path with no top between its ends, or an end that is held or that lies over a dip. The isotope ratio is from the harmonic partition functions of the modes above. An error of 0.1 eV is a factor of 18 at 125 °C, and of 6 at 400 °C.", "forward at 125 °C": {"log10_per_second": {"HSE06": 2.3, "HISS": 0.5, "r²SCAN": 2.2}, "spread_in_decades": 1.8, "rate_over_that_with_D_for_every_moving_H": 1.9}, "forward at 400 °C": {"log10_per_second": {"HSE06": 6.9, "HISS": 5.8, "r²SCAN": 6.8}, "spread_in_decades": 1.1, "rate_over_that_with_D_for_every_moving_H": 1.6}, "reverse at 125 °C": {"log10_per_second": {"HSE06": 7.7, "HISS": 7.1, "r²SCAN": 7.6}, "spread_in_decades": 0.6, "rate_over_that_with_D_for_every_moving_H": 2.5}, "reverse at 400 °C": {"log10_per_second": {"HSE06": 10.1, "HISS": 9.7, "r²SCAN": 10.0}, "spread_in_decades": 0.4, "rate_over_that_with_D_for_every_moving_H": 2.2}}, "electrons_in_HSE06": {"gap of Si, eV": 1.13, "start": {"iao_charges": {"H238": -0.12, "H239": -0.06, "Si6": 0.26, "Si3": 1.09, "Si14": 0.1}}, "top": {"iao_charges": {"H238": 0.01, "H239": 0.14, "Si6": 0.1, "Si3": 1.08, "Si14": -0.09}}, "end": {"iao_charges": {"H238": 0.05, "H239": 0.01, "Si6": 0.19, "Si3": 1.1, "Si14": -0.12}, "localised orbitals over the valence edge of Si": [{"eV": 0.71, "spin": "both", "filling": 0.0, "largest_shares": {"Si6": 0.33}}]}}, "ends_in_HSE06": {"start": [{"atom": "H238", "bonds_angstrom": {"Si6": 1.522}}, {"atom": "H239", "bonds_angstrom": {"Si6": 1.621, "Si14": 1.646}, "bond_angles_degrees": [121.7]}, {"atom": "Si6", "bonds_angstrom": {"H238": 1.522, "H239": 1.621, "Si13": 2.308, "Si7": 2.399}, "bond_angles_degrees": [88.2, 105.8, 112.6, 113.1, 116.6, 116.7]}, {"atom": "Si3", "bonds_angstrom": {"O121": 1.604, "O118": 1.628, "Si11": 2.34, "Si14": 2.341}, "bond_angles_degrees": [101.9, 104.2, 105.1, 107.1, 109.7, 126.8]}, {"atom": "Si14", "bonds_angstrom": {"H239": 1.646, "Si17": 2.33, "Si24": 2.338, "Si3": 2.341}, "bond_angles_degrees": [87.1, 105.9, 106.2, 113.0, 118.4, 120.7]}], "end": [{"atom": "H238", "bonds_angstrom": {"H239": 0.761}}, {"atom": "H239", "bonds_angstrom": {"H238": 0.761}}, {"atom": "Si6", "bonds_angstrom": {"Si14": 2.274, "Si13": 2.283, "Si7": 2.407}, "bond_angles_degrees": [115.4, 116.5, 121.1]}, {"atom": "Si3", "bonds_angstrom": {"O121": 1.604, "O118": 1.631, "Si14": 2.341, "Si11": 2.356}, "bond_angles_degrees": [100.5, 104.6, 106.0, 108.9, 109.4, 125.4]}, {"atom": "Si14", "bonds_angstrom": {"Si6": 2.274, "Si17": 2.332, "Si3": 2.341, "Si24": 2.366}, "bond_angles_degrees": [81.9, 104.9, 114.5, 116.4, 118.4, 120.3]}]}, "near_atoms_in_HSE06_angstrom": {"start": {"H239": [0.08, 0.04, 0.59], "H238": [-1.31, -0.64, -0.95], "Si6": [-1.51, -0.26, 0.51], "Si14": [0.75, 0.79, 1.9], "O121": [1.35, 2.17, -0.93], "Si3": [2.19, 1.86, 0.4], "O118": [3.35, 0.77, 0.07], "Si7": [-2.97, 1.64, 0.5], "Si13": [-2.14, -2.05, 1.83], "O137": [-0.65, 1.46, -3.16], "Si17": [2.02, -0.83, 2.98], "O125": [-3.05, 1.97, -1.07], "Hf174": [1.59, 1.71, -2.88], "Si24": [-0.78, 2.1, 3.09], "O225": [-1.34, -1.16, -3.88], "Hf169": [-2.83, -1.73, -2.65], "Hf147": [-2.64, 2.0, -3.02], "Si2": [4.53, -0.34, 0.32], "O152": [-1.49, -3.31, -2.77], "O123": [-3.66, -2.58, -0.98], "Si21": [-3.55, -0.72, 3.13], "O158": [-3.75, 0.07, -3.14], "Si29": [-2.14, 0.67, 4.4], "Si11": [3.35, 3.41, 1.71], "O134": [3.59, 2.43, -2.7], "Si10": [-4.78, 0.68, 1.7], "Si25": [3.35, 0.64, 4.32]}, "top, those over 0.1 Å from the start": {"H239": [0.0, 0.0, 0.0], "H238": [-0.73, -0.38, -0.63], "Si6": [-1.39, -0.15, 0.84], "Si14": [0.63, 0.71, 1.85]}, "end, those over 0.1 Å from the start": {"H239": [-0.8, -1.06, -1.12], "H238": [-0.82, -0.42, -1.53], "Si6": [-1.32, -0.06, 1.1], "Si14": [0.68, 0.73, 1.85], "O125": [-2.9, 1.79, -1.06]}}, "run_times": ["r²SCAN relaxation in our DFT code (237 atoms): 120 s on 16 vCPUs (AMD EPYC).", "r²SCAN single point with a search for lower states in our DFT code, 5 runs (236 to 238 atoms): 243 to 834 s each on 16 vCPUs (AMD EPYC, Intel Xeon, Intel Xeon 6975P-C).", "sketches of the reaction's routes from a model of springs: 5 s on 2 vCPUs (AMD EPYC).", "searches for saddles and their ends with a learned potential, and not DFT (238 atoms): 23 s on one shared H100.", "r²SCAN single point in our DFT code, 4 runs (238 atoms): 51 to 77 s each on 16 vCPUs (AMD EPYC, Intel Xeon).", "r²SCAN relaxation of a reaction's end in our DFT code, 5 runs (236 to 238 atoms): 182 to 567 s each on 16 vCPUs (AMD EPYC, Intel Xeon).", "r²SCAN elastic band in our DFT code (238 atoms): 1,116 s on 16 vCPUs (AMD EPYC).", "HSE06 relaxation in our DFT code (237 atoms): 712 s on 16 vCPUs (AMD EPYC).", "HSE06 single point with a search for lower states in our DFT code, 3 runs (237 to 238 atoms): 1,194 to 3,118 s each on 32 vCPUs (AMD EPYC, AMD EPYC 9755, Intel Xeon).", "HSE06 relaxation of a reaction's end in our DFT code, 2 runs (238 atoms): 1,197 to 1,298 s each on 16 vCPUs (AMD EPYC, Intel Xeon).", "HSE06 elastic band in our DFT code (238 atoms): 158 s on one H100.", "HSE06 single point with a search for lower states in our DFT code (238 atoms): 63 s on one H100.", "HSE06 relaxation of a reaction's end in our DFT code (236 atoms): 35 s on one H200.", "HSE06 single point with a search for lower states in our DFT code (236 atoms): 47 s on one H200.", "HISS single point with a search for lower states in our DFT code, 3 runs (237 to 238 atoms): 1,365 to 3,669 s each on 32 vCPUs (AMD EPYC, Intel Xeon).", "HISS single point with a search for lower states in our DFT code (238 atoms): 78 s on one H100.", "HISS single point with a search for lower states in our DFT code (236 atoms): 69 s on one H200.", "r²SCAN displacements of hydrogen in our DFT code, 3 runs (238 atoms): 325 to 685 s each on 16 vCPUs (AMD EPYC, AMD EPYC 9R45, Intel Xeon 6975P-C)."]}